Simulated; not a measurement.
{"formula": "LaF3", "space_group": "P6_3cm", "property": "spin–orbit splittings at the band edges", "method": {"name": "r²SCAN with spin–orbit coupling", "program": "dft", "known_error": "In our tests on 11 semiconductors with no atom heavier than tellurium, r²SCAN's split-off energies were typically 5% under the measured ones (in Carrier and Wei, arXiv:cond-mat/0403409), while its gaps are usually too narrow, and its spin splittings have had only one test against measurement (Sakano et al., arXiv:1205.3005)."}, "notes": ["The bands, and so the gap, were made self-consistent with spin–orbit coupling, with no atom moved.", "The remaining notes are on the crystal's structure and ground state.", "The gap of a halide in r²SCAN is typically 25 to 35% too narrow, by our tests."], "structure": {"cell": {"a": 7.179, "c": 7.348}, "sites": [["La", "6c", 0.3267, 0, 0], ["F", "2a", 0, 0, 0.0716], ["F", "4b", "1/3", "2/3", 0.4537], ["F", "6c", 0.2802, 0, 0.3312], ["F", "6c", 0.3755, 0, 0.6686]], "relaxed_in": "r²SCAN", "starting_structure": "a calculated one from the Materials Project"}, "values": {"r²SCAN_gap_without_the_coupling_eV": 7.05, "r²SCAN_gap_with_the_coupling_eV": 6.95, "valence_top_at": "Γ", "conduction_bottom_at": "Γ", "valence_spin_splitting_meV": 0, "valence_spin_splitting_coefficient_α_eV_Å": "under 0.05", "conduction_spin_splitting_meV": 0, "conduction_spin_splitting_coefficient_α_eV_Å": "under 0.05"}, "measured": ["Measured on LaF3 (P-3c1): band gap 9.7 eV.", "Measured on LaF3 (P-3c1): band gap 11.2 eV (at an unstated temperature)."], "ground_state": {"method": "r²SCAN", "program": "dft", "energy_above_hull_meV_per_atom": 0, "magnetic_order": "none"}, "notes_on_the_results": {"notes": ["Without the coupling, neither edge is a threefold level that lies clear of the other bands, so no split-off energy is given.", "Spins at the valence edge: the band's two branches lie within 1 meV of each other. Near Γ they have no splitting that is linear in k, or one with a coefficient under 0.05 eV Å. The fit gives about 0.029, which is too small to be resolved here.", "Spins at the conduction edge: the band's two branches lie within 1 meV of each other. Near Γ they have no splitting that is linear in k, or one with a coefficient under 0.05 eV Å. The fit gives about 0.005, which is too small to be resolved here."]}, "run_times": {"this_property": ["r²SCAN+SOC single point with band energies (24 atoms, 48 k-points, with a search for the band edges over many further k-points): 64 s on 16 vCPUs (AMD EPYC)."]}}